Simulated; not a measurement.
{"formula": "MgNi5Ga2", "space_group": "I4/mmm", "property": "plasma frequency and Fermi velocity", "method": {"name": "r²SCAN", "program": "The DFT code and BoltzTraP2 26.3.1", "known_error": "In our tests on 28 metals, its plasma frequencies missed the measured ones by 13% in the median and were mostly too high, most of all in the magnets Fe and FeSn, at 1.7 and 2.6 times the measured."}, "notes": ["BoltzTraP2 interpolated the bands from 187 irreducible k-points. The sums over the Fermi surface are at 300 K, without spin–orbit coupling. The plasma frequency is Drude's, unscreened. All electrons are taken to have one mean free path λ, which isn't calculated. Correlations that make electrons heavier are left out."], "structure": {"cell": {"a": 4.147, "c": 10.977}, "sites": [["Mg", "2a", 0, 0, 0], ["Ni", "2b", 0, 0, 0.5], ["Ni", "8g", 0, 0.5, 0.1295], ["Ga", "4e", 0, 0, 0.2578]], "relaxed_in": "r²SCAN", "starting_structure": "a calculated one from the Alexandria database"}, "values": {"plasma_frequency_eV": 4.96, "rms_fermi_velocity_1e5_m_per_s": 4.62, "resistivity_times_mean_free_path_1e-16_ohm_m2": 9.52, "lowest_plasma_frequency_eV": 4.07, "highest_plasma_frequency_eV": 5.35, "resistivity_times_mean_free_path_along_best_axis_1e-16_ohm_m2": 7.99, "resistivity_times_mean_free_path_along_worst_axis_1e-16_ohm_m2": 15.4}, "ground_state": {"method": "r²SCAN", "program": "dft", "energy_above_hull_meV_per_atom": 92, "magnetic_order": "none"}, "notes_on_the_results": {"notes": ["The plasma frequency is 5.35 eV in the ab plane and 4.07 along c, with a root mean square of 4.96. On their own k-mesh, these sums have 0.52 states per eV and atom at the Fermi level.", "The resistivity times λ is 7.99 × 10⁻¹⁶ Ω m² in the ab plane and 15.4 along c, with a harmonic mean of 9.52."]}, "run_times": {"this_property": ["r²SCAN single point with band energies, 2 runs (8 atoms, 512 k-points): 12 s (bands at 89 k-points) and 21 s (bands at 187 k-points) on 4 vCPUs (AMD EPYC).", "r²SCAN single point with band energies (8 atoms, 512 k-points, bands at 320 k-points): 12 s on 16 vCPUs (Intel Xeon).", "BoltzTraP2, band interpolation and Boltzmann transport, 2 runs (8 atoms, 6 bands): 6 s (89 irreducible k-points) and 6 s (187 irreducible k-points) on 4 vCPUs (AMD EPYC).", "Together these used 6.2 vCPU-minutes."]}}